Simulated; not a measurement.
{"formula": "LiPu4Tl5", "space_group": "P4/mmm", "property": "orbital make-up of the electronic states", "method": {"name": "r²SCAN, with Löwdin's projections of the states", "program": "our DFT code", "known_error": "In our tests on 61 crystals, our DFT code and VASP agreed within 0.05 eV on a centre and 1 point on a share nine times in ten, but another choice of orbitals often changes a share by 10 to 60% of itself, and typically moves a centre by 0.1 eV, or by 0.3 for an early metal's d and 0.7 for a metal's p."}, "notes": ["Our DFT code projects the states on free atoms' orbitals, made orthogonal by Löwdin's method, and our own script averages over energy, so counts and shares are approximate.", "A shell's centre is the mean energy of the middle 80% of its filled states, over all its element's atoms, and its marks are the means around their 10% and 90% points. Its count includes its share of the bonds, so a formally empty shell has one too.", "Energies are from the Fermi level, and states are counted down to −12 eV, or −17 for Pu 6d, Tl 6s and Tl 6p. A shell may have gaps between its marks, so its centre is a mean and needn't be a level. Weight in a distant band can pull a mark far out, and the centre too.", "In reality the 5f states of Pu are much changed by spin–orbit coupling and by correlation, which are left out, so their figures are only a rough guide.", "Densities of states are of both spins, and are converged to about 5%, except beside narrow peaks and in dips. Those at the Fermi level are averaged over about 0.1 eV, so beside a steep edge they take in its tail.", "The rest of the states lies in shells that aren't named, such as most elements' outer s, or in no orbital, as between the atoms. Most metals' empty p shells aren't projected on, so their neighbours' counts and shares take in part of that weight.", "The d shell of Pu is wide enough to take in part of the neighbours' states, so its weight in the filled states and at the Fermi level can be too high.", "These states are calculated without spin–orbit coupling, which would split Tl 6p.", "The remaining notes are on the crystal's structure and ground state.", "A partly filled 5f shell has several states in r²SCAN, and a calculation can end in one that is up to 0.1 eV per atom above the lowest, with another gap and another ranking of the magnetic orders. In our tests, r²SCAN's volumes for metals with moments on plutonium ran from 6% too small to 10% too large.", "The ground state's moments on plutonium are the spins alone, without the orbital moments that spin–orbit coupling brings. The real moments on plutonium, and their order, may be quite different, and in many such metals they vanish.", "DFT can miss strong correlation in the 5f bands of plutonium, so the real states at the Fermi level may be quite different.", "r²SCAN can give a metal moments that are too large, or that the real one lacks, and can choose the wrong order."], "values": {"filled_shells": {"Pu 6d": {"electrons_per_atom": 2.2, "centre_eV": -2.33, "lower_mark_eV": -7.3, "upper_mark_eV": -0.3}, "Pu 5f": {"electrons_per_atom": 5.5, "centre_eV": -0.87, "lower_mark_eV": -1.5, "upper_mark_eV": -0.2}, "Tl 6s": {"electrons_per_atom": 1.2, "centre_eV": -6.53, "lower_mark_eV": -8.2, "upper_mark_eV": -3.4}, "Tl 6p": {"electrons_per_atom": 1.8, "centre_eV": -1.91, "lower_mark_eV": -6.2, "upper_mark_eV": -0.4}}, "states_at_the_fermi_level_per_eV_per_atom": 1.09, "mean_states_per_eV_per_atom_in_ranges_from_the_fermi_level": {"−1.5 to 0 eV": 1.92, "−0.3 to 0 eV": 1.8, "0 to 0.3 eV": 1.27, "0 to 1.5 eV": 0.83}, "shares_at_the_fermi_level_percent": {"Pu 5f": 66, "Pu 6d": 16, "Tl 6p": 14, "Tl 6s": 2, "the rest": 2}, "states_at_the_fermi_level_per_eV_per_atom_of_its_element": {"Pu 6d": 0.43, "Pu 5f": 1.81, "Tl 6s": 0.037, "Tl 6p": 0.3}}, "structure": {"cell": {"a": 3.421, "c": 22.172}, "sites": [["Li", "1a", 0, 0, 0], ["Pu", "2g", 0, 0, 0.1805], ["Pu", "2g", 0, 0, 0.3934], ["Tl", "1d", 0.5, 0.5, 0.5], ["Tl", "2h", 0.5, 0.5, 0.0755], ["Tl", "2h", 0.5, 0.5, 0.286]], "relaxed_in": "r²SCAN", "starting_structure": "a calculated one from the Open Quantum Materials Database"}, "ground_state": {"method": "r²SCAN", "program": "our DFT code", "energy_above_hull_meV_per_atom": 1, "magnetic_order": "antiferromagnetic"}, "notes_on_the_results": {"notes": ["Within 1.5 eV of the Fermi level the density of states, per eV and atom and averaged over about 0.1 eV, is highest (2.48) at −1.15 eV. It stays above half of that from −1.63 to −0.03 eV, which reaches beyond those 1.5 eV. Within 1.5 eV of the Fermi level it is lowest (0.33) at +1.25 eV."]}, "run_times": {"this_property": ["Our DFT code, r²SCAN single point with density of states (10 atoms, 300 k-points, 1,083-point k-mesh for the density of states, spin-polarised): 3.4 min on 16 vCPUs (Intel Xeon)."]}}